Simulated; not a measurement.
{"conductor": "Ta (bcc)", "space_group": "Im-3m (229)", "shape": "a free-standing wire along [100]", "atoms_in_the_bare_cut's_repeat": "Ta9", "nominal_diameter_nm_at_r²SCAN's_lattice": 0.79, "series": ["The wires of Ta (bcc) along [100]", "Conductors' bare wires of about 0.8 nm in diameter"], "about": "The ballistic conductance counts the channels that are open along the current, with the atoms at rest. It's the most that this perfect periodic structure could pass, with ideal contacts, and isn't a resistivity: a real line conducts far less once it's longer than a mean free path, and roughness can scatter its surface's states most.", "method": "Plane-wave PAW DFT in VASP, in r²SCAN, PBEsol, RPBE and PBEsol+SOC, at 450 eV, with the datasets Ta_pv, about 11 Å of vacuum and no dipole correction. The structure is r²SCAN's, and in PBEsol and RPBE it's scaled evenly to that method's own bulk volume, without being relaxed again. PBEsol+SOC adds spin–orbit coupling to PBEsol's converged potential, without further self-consistency. The self-consistent run, which gives the work function, has a Gaussian smearing of 0.06 eV, and k-points that span 60 Å or more. In its fixed potential we took the bands and their slopes at 73 k-points in r²SCAN, on a mesh that is 4 times as fine near the Fermi level. Our own script then continued each level linearly across its cell of that mesh, found the chemical potential at 300 K, and averaged the number of open channels over the electrons' energies. The bulk's values are calculated likewise, along the same direction. The nominal diameter and cross-section are those of a cylinder that holds the conductor's atoms at the bulk's mean volume for an atom. The excess energy is at 0 K, over as much of the bulk crystal as its atoms make. 1 fΩ m² is 10⁻¹⁵ Ω m², and one quantum is 77.5 µS.", "structure_found_by": "Of the round cuts of about this diameter through the crystal, we took the one that breaks the fewest bonds for its girth, by a count of bonds and not by DFT. It keeps r²SCAN's bulk lattice along its axis, in the shortest repeat. PBEsol relaxed all its atoms, both as cut and from a shaken start with no symmetry. The shaken one ended no lower, to within 5 meV, so r²SCAN then relaxed the other. Longer repeats and other packings weren't searched, so it needn't be the lowest form, and a real wire might reconstruct or break up. r²SCAN's relaxation has 0.1 eV of smearing, and k-points that span 40 Å or more. With those it also tried a start with parallel moments and one with mixed signs. The cell is 0.017 eV lower with moments, so it was relaxed again with them, and the other methods start from those. Each method's final run also started from larger moments, whose state is taken, with no further relaxation, if it's over 3 meV lower. r²SCAN was also searched again with its final run's settings, from parallel and mixed moments, and the lowest settled state is taken if it's over 3 meV lower, in that method alone and with no further relaxation. Another magnetic order may be lower still.", "tests": "Our sums gave free electrons' exact conductance within 1% in one, two and three dimensions, but they can miscount at a node or a small gap, usually upwards, unless the mesh there is very fine. Several metals' bulk conductances are within about 1% of those that a second code, our DFT code, gave by another method, and CoSi's and CuAl2's within 3%. A finer mesh moved most tested bulks' by at most about 1%. In six wires, of Cu, Ru, Mo, NiAl, CoSi and NbAs, a cutoff of 600 eV, 5 Å more vacuum or denser k-points in the self-consistent run moved r²SCAN's conductance by at most 1.3%, its excess energy by 0.2% and its work function by 0.09 eV (2%). Two other settings matter more. ", "lab_check": "The conductance hasn't been checked against measurements. The work functions missed our check, on 24 clean faces of ten elements, in films of 1.5 nm or more, against Derry, Kern and Worth's recommended values (as arXiv:1902.07811 quotes them). On average r²SCAN's were 0.28 eV (5.9%) off, PBEsol's 0.20 eV (4.2%) and RPBE's 0.41 eV (8.7%), mostly too low, where our mark was 5%. Their changes between faces were 38 to 43% off, against a mark of 35%, though about 89% had the right sign.", "doubts": ["Some of these results are doubtful; see the notes after them."], "results": {"r²SCAN": {"ballistic_conductance_along": {"[100]": {"in_quanta_of_2e2_over_h": 10.2, "per_area_of_the_cross_section_per_fOhm_m2": 1.6, "the_bulk's_per_fOhm_m2": 1.76, "over_the_bulk's": 0.909, "quanta_with_the_chemical_potential_shifted_by_eV": {"-0.2": 8.33, "-0.1": 9.56, "+0.1": 9.83, "+0.2": 10.1}, "percent_in_the_up_spin": 43, "conductivity_over_the_bulk's_if_all_states_had_one_lifetime": 0.767}}, "the_bulk's_density_of_states": 1.22, "work_function_eV": 3.96, "excess_energy_eV_per_atom": 1.566, "excess_energy_per_nominal_surface_J_m2": 2.74, "moments_in_the_atoms'_spheres_muB": {"least": -0.01, "most": 0.17, "sum": 0.49}}, "PBEsol": {"lengths_scaled_by": 0.992, "ballistic_conductance_along": {"[100]": {"in_quanta_of_2e2_over_h": 11.8, "per_area_of_the_cross_section_per_fOhm_m2": 1.89, "the_bulk's_per_fOhm_m2": 1.85, "over_the_bulk's": 1.02, "quanta_with_the_chemical_potential_shifted_by_eV": {"-0.2": 10.9, "-0.1": 13.1, "+0.1": 9.86, "+0.2": 8.75}, "conductivity_over_the_bulk's_if_all_states_had_one_lifetime": 0.806}}, "density_of_states_at_the_chemical_potential_per_eV_and_atom_of_the_conductor": 1.43, "the_bulk's_density_of_states": 1.26, "work_function_eV": 4.03, "excess_energy_eV_per_atom": 1.593, "excess_energy_per_nominal_surface_J_m2": 2.83, "moments_in_the_atoms'_spheres_muB": "none"}, "RPBE": {"lengths_scaled_by": 1.0092, "ballistic_conductance_along": {"[100]": {"in_quanta_of_2e2_over_h": 11.8, "per_area_of_the_cross_section_per_fOhm_m2": 1.82, "the_bulk's_per_fOhm_m2": 1.74, "over_the_bulk's": 1.04, "quanta_with_the_chemical_potential_shifted_by_eV": {"-0.2": 10.5, "-0.1": 12.2, "+0.1": 9.35, "+0.2": 9.58}, "conductivity_over_the_bulk's_if_all_states_had_one_lifetime": 0.811}}, "density_of_states_at_the_chemical_potential_per_eV_and_atom_of_the_conductor": 1.62, "the_bulk's_density_of_states": 1.33, "work_function_eV": 3.82, "excess_energy_eV_per_atom": 1.392, "excess_energy_per_nominal_surface_J_m2": 2.39, "moments_in_the_atoms'_spheres_muB": "none"}, "PBEsol+SOC": {"lengths_scaled_by": 0.992, "ballistic_conductance_along": {"[100]": {"in_quanta_of_2e2_over_h": 10.2, "per_area_of_the_cross_section_per_fOhm_m2": 1.64, "the_bulk's_per_fOhm_m2": 1.86, "over_the_bulk's": 0.879, "quanta_with_the_chemical_potential_shifted_by_eV": {"-0.2": 10.5, "-0.1": 10.5, "+0.1": 7.79, "+0.2": 6.11}, "conductivity_over_the_bulk's_if_all_states_had_one_lifetime": 0.642}}, "density_of_states_at_the_chemical_potential_per_eV_and_atom_of_the_conductor": 1.45, "the_bulk's_density_of_states": 1.3}}, "agreement_on_the_conductance_per_area": {"[100]": {"range_across_methods_as_percent_of_their_mean": 17, "it_is": "above the bulk's in some methods, and below it in others"}}, "inside_the_wire": {"about": "In r²SCAN. The shares of the conductance along [100] weigh each state by its projections on the atoms' spheres, which favour d orbitals.", "a_bond_joins_atoms_of_the_ideal_cut_within_A": 3.44, "percent_of_the_bulk's_bonds_lost": 35, "mean_change_in_a_bond's_length_percent": -3.3, "widest_distance_across_between_nuclei_A": 6.1, "percent_of_atoms_that_lost_a_bond": 89, "percent_of_the_conductance_on_those": 95}, "structure_in_r²SCAN": {"repeat_A": [[3.3087, 0.0, 0.0]], "currents'_directions": {"[100]": [1.0, 0.0, 0.0]}, "atoms_A": [["Ta", 0.0, 4.4, 7.621], ["Ta", 1.654, 6.69, 7.621], ["Ta", 1.654, 2.111, 7.62], ["Ta", 1.654, 4.4, 9.911], ["Ta", 1.654, 4.399, 5.332], ["Ta", 0.0, 6.549, 9.77], ["Ta", 0.0, 2.253, 5.473], ["Ta", 0.0, 6.548, 5.472], ["Ta", 0.0, 2.251, 9.769]], "their_moments_muB": [0.0, -0.02, -0.01, -0.02, -0.01, 0.13, -0.1, 0.1, 0.1]}, "notes_on_the_results": {"doubts": ["It has moments in r²SCAN, unlike the bulk in these runs. r²SCAN tends to overestimate a metal's moments, so they may be too large or spurious.", "The methods differ by over half on the largest moment, which is part of their spread.", "Its moments gain only 17 meV, on few k-points, and weren't checked on denser ones, which removed some such gains in other wires."]}, "run_times": ["r²SCAN relaxation of a bulk crystal, in VASP, 2 runs (1 atoms): 11 to 31 s each on 16 vCPUs (AMD EPYC, Intel Xeon).", "r²SCAN bands of a bulk crystal, in VASP (1 atoms): 319 s on 16 vCPUs (Intel Xeon).", "PBEsol relaxation of a bulk crystal, in VASP, 2 runs (1 atoms): 5 to 12 s each on 16 vCPUs (AMD EPYC, Intel Xeon).", "PBEsol bands of a bulk crystal, in VASP (1 atoms): 77 s on 16 vCPUs (AMD EPYC).", "RPBE relaxation of a bulk crystal, in VASP, 2 runs (1 atoms): 8 to 14 s each on 16 vCPUs (AMD EPYC).", "RPBE bands of a bulk crystal, in VASP (1 atoms): 88 s on 16 vCPUs (AMD EPYC).", "PBEsol bands with spin–orbit coupling of a bulk crystal, in VASP (1 atoms): 309 s on 16 vCPUs (Intel Xeon).", "PBEsol relaxation of a wire, in VASP, 2 runs (9 atoms): 94 to 120 s each on 16 vCPUs (Intel Xeon).", "r²SCAN relaxation of a wire, in VASP, 2 runs (9 atoms): 153 to 235 s each on 16 vCPUs (AMD EPYC, Intel Xeon).", "r²SCAN single point of a wire, in VASP, 5 runs (9 atoms): 213 to 1,751 s each on 16 vCPUs (AMD EPYC, Intel Xeon).", "r²SCAN bands of a wire, in VASP (9 atoms): 1,607 s on 16 vCPUs (Intel Xeon).", "r²SCAN single point of a bulk crystal, in VASP (1 atoms): 61 s on 16 vCPUs (Intel Xeon).", "PBEsol bands of a wire, in VASP (9 atoms): 868 s on 16 vCPUs (Intel Xeon).", "PBEsol single point of a wire, in VASP (9 atoms): 220 s on 16 vCPUs (AMD EPYC).", "PBEsol single point of a bulk crystal, in VASP (1 atoms): 25 s on 16 vCPUs (AMD EPYC).", "RPBE bands of a wire, in VASP (9 atoms): 783 s on 16 vCPUs (Intel Xeon).", "RPBE single point of a wire, in VASP (9 atoms): 177 s on 16 vCPUs (AMD EPYC).", "RPBE single point of a bulk crystal, in VASP (1 atoms): 13 s on 16 vCPUs (Intel Xeon).", "PBEsol bands with spin–orbit coupling of a wire, in VASP (9 atoms): 1,302 s on 16 vCPUs (Intel Xeon)."]}